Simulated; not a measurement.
{"formula": "SrCeCuSe2S", "space_group": "Cmcm", "property": "relaxed structure and formation energy", "method": {"name": "r²SCAN+rVV10", "program": "dft", "known_error": "On compounds with a large volume per atom in our tests, it missed measured formation enthalpies by 0.06 eV per atom and volumes by 1.7% on average. Its competing phases and elements may have used any of our builds. Put on one zero, their energies agreed within 0.13 meV per atom in nine of ten, but about one magnetic run in fifty ended in another state."}, "notes": ["A learned potential took the relaxation's first steps, and DFT finished it. No distortion of lower symmetry was looked for, except any that an order of spins or orbitals brings, so the crystal may be unstable against one.", "The hull is built from a list of measured and predicted phases of these elements, in the same method. Most of those were relaxed by a learned potential and then loosely by DFT, which in a few left the potential's cell as it was.", "In our tests the cohesive energies of 22 transition metals missed by 0.4 eV per atom on average, and a compound carries its elements' errors in proportion.", "Our list of phases has no other structure of this formula, so none was compared.", "r²SCAN leaves the 4f electron of trivalent Ce at the Fermi level, which can make an insulator a metal. A partly filled 4f shell has several states in r²SCAN, and a calculation can end in one that is up to 0.1 eV per atom above the lowest.", "Its gap is called direct or indirect in the zone of the magnetic cell, which is twice as large as the crystal's primitive cell and folds its bands.", "Beside the open 4f shell of trivalent Ce, Eu or Yb, the gap in r²SCAN+rVV10 usually opens at the 4f levels, and was 4 to 8 times too narrow in our tests on five oxides.", "r²SCAN+rVV10 can choose the wrong magnetic order, or give one to a crystal that really has none.", "The moment on Ce is the spin alone, without the orbital moment, which opposes the spin and is usually larger."], "caution": "Some of these results are doubtful; see the notes after them.", "values": {"formation_energy_eV_per_atom": -1.835, "energy_above_hull_meV_per_atom": 3, "cohesive_energy_eV_per_atom": 4.99, "band_gap_eV": 0.41, "gap_is_direct": false, "least_direct_gap_eV": 0.43, "density_g_per_cm3": 5.46, "volume_Å3_per_atom": 24.38, "magnetic_order": "antiferromagnetic", "kind_of_order_is_decided_in_this_method": false, "net_moment_μB_per_formula_unit": 0.0, "dimensions_of_bonding": 3, "is_polar": false, "nearest_neighbours_Å": {"Cu–S": 2.44, "Cu–Se": 2.45, "Ce–S": 2.83, "Sr–S": 3.03}, "neighbours": {"Sr": "2 S at 3.03 Å, 6 Se (4 at 3.18 and 2 at 3.68 Å) and 1 Cu at 3.52 Å", "Ce": "2 S at 2.83 Å, 4 Se at 2.94 Å and 4 Cu at 3.40 Å [CeS₂Se₄ octahedron]", "Cu": "2 S at 2.44 Å, 2 Se at 2.45 Å and 4 Ce at 3.40 Å [CuS₂Se₂ tetrahedron, angles 100 to 115°]", "Se": "1 Cu at 2.45 Å, 2 Ce at 2.94 Å and 3 Sr (2 at 3.18 and 1 at 3.68 Å)", "S": "2 Cu at 2.44 Å (115° apart), 2 Ce at 2.83 Å and 2 Sr at 3.03 Å"}, "lowest_mixture_of_other_formulas": [{"formula": "SrCeCuSe3", "space_group": "Pnma", "share_of_atoms": 0.667, "formation_energy_eV_per_atom": -1.787, "structure_is_by_analogy": true}, {"formula": "SrCeCuS3", "space_group": "Pnma", "share_of_atoms": 0.333, "formation_energy_eV_per_atom": -1.94, "structure_is_by_analogy": true}], "energy_above_that_mixture_meV_per_atom": 3}, "structure": {"cell": {"a": 4.118, "b": 13.273, "c": 10.702}, "sites": [["Sr", "4c", 0, 0.2624, 0.25], ["Ce", "4a", 0, 0, 0], ["Cu", "4c", 0, 0.5278, 0.25], ["Se", "8f", 0, 0.3534, 0.5749], ["S", "4c", 0, 0.9298, 0.25]], "relaxed_in": "r²SCAN+rVV10", "before_relaxation": {"source": "a calculated one from the Open Quantum Materials Database", "space_group": "Cmcm", "cell": {"a": 4.119, "b": 13.562, "c": 10.773}, "sites": [["Sr", "4c", 0, 0.2625, 0.25], ["Ce", "4a", 0, 0, 0], ["Cu", "4c", 0, 0.528, 0.25], ["Se", "8f", 0, 0.353, 0.5755], ["S", "4c", 0, 0.927, 0.25]]}}, "notes_on_the_results": {"notes": ["Through its 6 Se and 2 S, Sr shares faces with 2 Sr, edges with 4 Sr, 6 Ce and 3 Cu, and corners with 4 Ce and 4 Cu. Through its 4 Se and 2 S, Ce shares edges with 6 Sr, 2 Ce and 4 Cu, and corners with 4 Sr and 2 Ce (Ce–S–Ce 142°). Through its 2 Se and 2 S, Cu shares edges with 3 Sr and 4 Ce, and corners with 4 Sr and 2 Cu (Cu–S–Cu 115°).", "The formation energy is relative to fcc Sr (ferromagnetic in r²SCAN+rVV10, unlike the real metal; the moments lower that metal by about 8 meV per Sr atom), fcc Ce, fcc Cu, trigonal Se and orthorhombic S₈.", "The magnetic order is undecided, since the lowest states are too close to rank with confidence.", "The gap depends on the order: in r²SCAN+rVV10 and on the same k-points, another state, with a net moment of 1.0 μB per formula unit, has a gap that is 0.09 eV narrower."]}, "run_times": {"relaxation_and_ground_state": ["The learned potential PET-MAD, first guess at the structure, which DFT may not use (12 atoms): 19 s on 4 vCPUs (Intel Xeon).", "r²SCAN+rVV10 single point, 4 runs (12 atoms, 48 k-points, spin-polarised): from 29 s to 3.9 min (both of those: light settings) on 4 vCPUs, summing to 6.0 min.", "r²SCAN+rVV10 single point, 11 runs (spin-polarised): from 39 s (24 atoms, 24 k-points, light settings) to 2.1 min (24 atoms, 72 k-points) on 16 vCPUs (Intel Xeon), summing to 12 min.", "r²SCAN+rVV10 relaxation (12 atoms, 80 k-points, spin-polarised, 8 steps): 3.3 min on 16 vCPUs (Intel Xeon).", "r²SCAN+rVV10 single point (12 atoms, 48 k-points, light settings): 8 s on 4 vCPUs (AMD EPYC).", "r²SCAN+rVV10 single point (48 atoms, 32 k-points, spin-polarised, light settings): 2.8 min on 16 vCPUs (Intel Xeon).", "r²SCAN+rVV10 single point with band energies, 3 runs (24 atoms, 72 k-points, spin-polarised): from 3.1 min (bands at 34 k-points) to 4.2 min (bands at 108 k-points) on 16 vCPUs (Intel Xeon), summing to 10 min.", "Together these used 8.1 vCPU-hours."]}}